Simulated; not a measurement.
{"formula": "K2CaMnI6", "space_group": "R-3", "property": "band gap", "method": {"name": "HSE06, without phonons or spin–orbit coupling, but for the values that name the coupling", "program": "dft"}, "notes": ["Whether the gap is direct is judged in the zone of the magnetic cell, which is twice as large as the crystal's primitive cell and folds its bands.", "Excitations within a partly filled d shell can absorb light far below this gap.", "That is with the moments along c, and is only an estimate, since a magnet's band edges may be other states in the two methods.", "The remaining notes are on the crystal's structure and ground state.", "r²SCAN+U+rVV10 can choose the wrong magnetic order, or give one to a crystal that really has none."], "caution": "The crystal's structure or ground state is in some doubt; see the notes after the results.", "values": {"band_gap_eV": 4.27, "gap_type": "indirect, but nearly direct", "least_direct_gap_eV": 4.29, "band_gap_with_spin_orbit_eV": 4.05, "sizes_of_the_largest_moments_within_atomic_spheres_μB": {"Mn": 4.63}}, "structure": {"cell": {"a": 8.294, "c": 20.003}, "sites": [["K", "6c", 0, 0, 0.2787], ["Ca", "3a", 0, 0, 0], ["Mn", "3b", 0, 0, 0.5], ["I", "18f", 0.0137, 0.4165, 0.2484]], "relaxed_in": "r²SCAN+U+rVV10 (U = 1.7 eV on Mn)", "starting_structure": "a calculated one from the Alexandria database"}, "ground_state": {"method": "r²SCAN+U+rVV10", "program": "dft", "energy_above_hull_meV_per_atom": 51, "band_gap_eV": 3.68, "band_gap_with_spin_orbit_eV": 3.46, "magnetic_order": "antiferromagnetic"}, "notes_on_the_results": {"notes": ["The gap with spin–orbit coupling is HSE06's, less the 0.22 eV that the coupling takes from the gap in r²SCAN+U+rVV10 on this structure.", "The remaining notes are on the crystal's structure and ground state.", "The spins lie 8.2 Å or more apart and hardly couple, so they would be paramagnetic at all but the lowest temperatures.", "The ground state's band edges weren't searched for again with spin–orbit coupling, so its gap with that may be too wide."], "on_the_method": {"known_error": "We have no test on such salts of divalent manganese, and in our tests on ten ionic halides without moments, to which it gave 4 to 6 eV, HSE06 was 1.1 to 2.6 eV narrower than the measured band gap."}}, "run_times": {"this_property": ["HSE06 single point with band energies (20 atoms, 16 k-points, bands at 4 k-points, spin-polarised): 52 s on 32 vCPUs (AMD EPYC)."]}}